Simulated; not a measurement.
{"formula": "Ca2Ni3RuSi4", "space_group": "P-4m2", "property": "orbital make-up of the electronic states", "method": {"name": "r²SCAN, with Löwdin's projections of the states", "program": "our DFT code", "known_error": "In our tests on 61 crystals, our DFT code and VASP agreed within 0.05 eV on a centre and 1 point on a share nine times in ten, but another choice of orbitals often changes a share by 10 to 60% of itself, and typically moves a centre by 0.1 eV, or by 0.3 for an early metal's d and 0.7 for a metal's p."}, "notes": ["Our DFT code projects the states on free atoms' orbitals, made orthogonal by Löwdin's method, and our own script averages over energy, so counts and shares are approximate.", "A shell's centre is the mean energy of the middle 80% of its filled states, over all its element's atoms, and its marks are the means around their 10% and 90% points. Its count includes its share of the bonds, so a formally empty shell has one too.", "Energies are from the Fermi level, and states are counted down to −12 eV, or −17 for Si 3p. A shell may have gaps between its marks, so its centre is a mean and needn't be a level. Weight in a distant band can pull a mark far out, and the centre too.", "Densities of states are of both spins, and are converged to about 5%, except beside narrow peaks and in dips. Those at the Fermi level are averaged over about 0.1 eV, so beside a steep edge they take in its tail.", "The rest of the states lies in shells that aren't named, such as most elements' outer s, or in no orbital, as between the atoms. Most metals' empty p shells aren't projected on, so their neighbours' counts and shares take in part of that weight.", "The empty d shell of Ca is projected on for the shares, and not for the counts.", "The d shell of Ca is wide enough to take in part of the neighbours' states, so its weight at the Fermi level can be too high."], "structure": {"cell": {"a": 3.951, "c": 9.795}, "sites": [["Ca", "2g", 0, 0.5, 0.2565], ["Ni", "1a", 0, 0, 0], ["Ni", "2g", 0, 0.5, 0.6256], ["Ru", "1b", 0.5, 0.5, 0], ["Si", "1c", 0.5, 0.5, 0.5], ["Si", "1d", 0, 0, 0.5], ["Si", "2g", 0, 0.5, 0.8701]], "relaxed_in": "r²SCAN", "starting_structure": "a calculated one from the Alexandria database"}, "values": {"filled_shells": {"Ni 3d": {"electrons_per_atom": 8.9, "centre_eV": -2.29, "lower_mark_eV": -3.8, "upper_mark_eV": -1.1}, "Ru 4d": {"electrons_per_atom": 7.6, "centre_eV": -2.71, "lower_mark_eV": -5.2, "upper_mark_eV": -1.0}, "Si 3p": {"electrons_per_atom": 3.1, "centre_eV": -3.46, "lower_mark_eV": -6.5, "upper_mark_eV": -0.7}}, "states_at_the_fermi_level_per_eV_per_atom": 0.42, "mean_states_per_eV_per_atom_in_ranges_from_the_fermi_level": {"−1.5 to 0 eV": 0.66, "−0.3 to 0 eV": 0.44, "0 to 0.3 eV": 0.36, "0 to 1.5 eV": 0.39}, "shares_at_the_fermi_level_percent": {"Si 3p": 33, "Ni 3d": 27, "Ca 3d": 17, "Ru 4d": 12, "the rest": 12}, "states_at_the_fermi_level_per_eV_per_atom_of_its_element": {"Ca 3d": 0.35, "Ni 3d": 0.38, "Ru 4d": 0.5, "Si 3p": 0.34}}, "ground_state": {"method": "r²SCAN", "program": "our DFT code", "energy_above_hull_meV_per_atom": 11, "magnetic_order": "none"}, "notes_on_the_results": {"notes": ["Within 1.5 eV of the Fermi level the density of states, per eV and atom and averaged over about 0.1 eV, is highest (1.03) at −1.35 eV. Within 1.5 eV of the Fermi level it is lowest (0.30) at +0.40 eV."]}, "run_times": {"this_property": ["Our DFT code, r²SCAN single point with density of states, 2 runs (10 atoms, 324 k-points, 2,023-point k-mesh for the density of states): 13 to 24 s each on 16 vCPUs (AMD EPYC).", "Of these, the runs added for the analysis of the shells (methods run: r²SCAN) used 6.4 vCPU-minutes.", "Of these, the runs added for the analysis of the Fermi level (methods run: r²SCAN) used 3.5 vCPU-minutes.", "A calculation may also rest on runs that weren't added for it."]}}